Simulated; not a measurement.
{"material": "amorphous Ca₀.₈Si₀.₂O₁.₂ on Si", "family": "amorphous insulators on silicon, germanium and other cubic channels", "design": {"channel": "Si", "host": "Ca", "guest": "Si", "share": 0.2, "nitrogen": 0}, "what": "one periodic stack of amorphous Ca₀.₈Si₀.₂O₁.₂ and Si(001), with two interfaces", "formula": "Ca44O82Si99", "method": "A stack is periodic, with two abrupt interfaces on Si(001), and has no native oxide, interlayer, hydrogen or fixed charge. The insulator has just enough extra anions to take the electrons of the faces' cut bonds. The insulator was melted and quenched between the faces by the learned potential PET-MAD, with every mass set to 25 u, under restraints that keep the channel whole, its back bonds free of anions, the anions apart and the film unpolarised. Then r²SCAN relaxed it for up to about eight steps at one k-point, with the channel's inner planes held, and lined up the two sides by the potentials at their atoms. The insulator's edges are medians over 6 cells of the glass alone, which PET-MAD quenched and r²SCAN relaxed. They are from PBE0 with 1/ε∞ of exact exchange, in one snapshot of PET-MAD's zero-point and 300 K vibrations. The channel's edges are HSE06's at r²SCAN's lattice, with the valence edge raised as spin–orbit coupling raises r²SCAN's. The code is our DFT code, but for the channel's lattice and spin–orbit shift and the glass's ε∞, which are VASP's.", "check_against_measurements": {"summary": "This method failed its check, against internal photoemission from one group on 12 channels and photoemission from seven groups on silicon. Between channels, a change in the insulator's conduction edge over the channel's valence edge was 0.68 eV off (root mean square), where 0.5 was allowed and predicting no change gives 0.70. A change of insulator was 0.69 eV off for electrons, against 0.64, and 0.87 for holes, against 0.92. Without silica, both were about twice as far off as predicting no change. Against internal photoemission, the conduction edges of insulators other than silica lay 0.5 eV too low on silicon, on average, and 0.5 eV too high on germanium. Barriers for holes were 0.7 eV too high on average, and Al₂O₃'s and HfO₂'s on silicon 0.9 to 2.3 eV too high. Nine of the alloy channels weren't compared, SiGe among them. The channel's gap, which the barrier for electrons subtracts, is unchecked, as are the density, the permittivity and the bonds.", "properties": {}}, "caveats": ["The potential feels no long-range field, and it sets where the ions near the interface end up, and so the interface's dipole. Melting eight pairs again in r²SCAN moved their mean barriers by up to 0.7 eV, and the standard errors leave that out.", "A stack has a gap if r²SCAN gives it over 0.3 eV at its one k-point. The others are averaged in, and the mean is unsound if they are the majority.", "By our own rule, a cell is partly crystallised if its cations' strongest Bragg peak is over half a perfect crystal's. Glassy ones have 0.15 to 0.4 of it, and some lie between.", "The hybrid's gaps of these glasses can miss those of real films by about 2 eV either way. Silica's is 9.9 eV against a measured 8.9 (Afanas'ev and Stesmans, 2000)."], "this_stack": {"electron_barrier_ev": 1.15, "hole_barrier_ev": 3.644, "r2scan_gap_at_one_k_point_ev": 0.044}, "mean_of_all_stacks": {"electron_barrier_ev": 1.657, "hole_barrier_ev": 3.139, "percent_with_a_gap": 90.0}, "partly_crystallised": false, "strongest_bragg_peak_of_the_cations": 0.264, "mean_atom_of_the_channel_faces": {"bonds_to_insulator_anions": 2.125, "bonds_to_insulator_cations": 0.0, "bonds_along_the_face": 0.0, "share_with_under_four_bonds": 0.0}, "largest_force_left_ev_angstrom": 0.124, "quench_ps": 13.8, "structure_from_learned_potential": {"lattice_angstrom": [[10.88, 0.0, 0.0], [0.0, 10.88, 0.0], [0.0, 0.0, 34.93]], "sites_fractional": [["Si", 0.9769, 0.9866, 0.3917], ["Si", 0.2449, 0.3073, 0.4108], ["Si", 0.0117, 0.5261, 0.39], ["Si", 0.2184, 0.7356, 0.3938], ["Si", 0.5114, 0.0241, 0.3872], ["Si", 0.721, 0.2407, 0.3842], ["Si", 0.4776, 0.4823, 0.3897], ["Si", 0.7729, 0.7759, 0.388], ["Si", 0.1232, 0.3711, 0.3544], ["Si", 0.36, 0.1302, 0.3514], ["Si", 0.1205, 0.8782, 0.3519], ["Si", 0.3707, 0.6344, 0.3549], ["Si", 0.6156, 0.3821, 0.3465], ["Si", 0.8723, 0.1264, 0.351], ["Si", 0.6259, 0.8802, 0.351], ["Si", 0.8771, 0.6327, 0.3489], ["Si", 0.0011, 0.2511, 0.3128], ["Si", 0.2489, 0.9999, 0.3121], ["Si", 0.0025, 0.7536, 0.3106], ["Si", 0.2499, 0.5, 0.3141], ["Si", 0.4919, 0.2453, 0.311], ["Si", 0.7498, 0.0011, 0.311], ["Si", 0.4994, 0.751, 0.3134], ["Si", 0.7514, 0.5039, 0.3111], ["Si", 0.125, 0.125, 0.2725], ["Si", 0.375, 0.375, 0.2725], ["Si", 0.125, 0.625, 0.2725], ["Si", 0.375, 0.875, 0.2725], ["Si", 0.625, 0.125, 0.2725], ["Si", 0.875, 0.375, 0.2725], ["Si", 0.625, 0.625, 0.2725], ["Si", 0.875, 0.875, 0.2725], ["Si", 0.0, 0.0, 0.2336], ["Si", 0.25, 0.25, 0.2336], ["Si", 0.0, 0.5, 0.2336], ["Si", 0.25, 0.75, 0.2336], ["Si", 0.5, 0.0, 0.2336], ["Si", 0.75, 0.25, 0.2336], ["Si", 0.5, 0.5, 0.2336], ["Si", 0.75, 0.75, 0.2336], ["Si", 0.125, 0.375, 0.1947], ["Si", 0.375, 0.125, 0.1947], ["Si", 0.125, 0.875, 0.1947], ["Si", 0.375, 0.625, 0.1947], ["Si", 0.625, 0.375, 0.1947], ["Si", 0.875, 0.125, 0.1947], ["Si", 0.625, 0.875, 0.1947], ["Si", 0.875, 0.625, 0.1947], ["Si", 0.0, 0.25, 0.1557], ["Si", 0.25, 0.0, 0.1557], ["Si", 0.0, 0.75, 0.1557], ["Si", 0.25, 0.5, 0.1557], ["Si", 0.5, 0.25, 0.1557], ["Si", 0.75, 0.0, 0.1557], ["Si", 0.5, 0.75, 0.1557], ["Si", 0.75, 0.5, 0.1557], ["Si", 0.125, 0.125, 0.1168], ["Si", 0.375, 0.375, 0.1168], ["Si", 0.125, 0.625, 0.1168], ["Si", 0.375, 0.875, 0.1168], ["Si", 0.625, 0.125, 0.1168], ["Si", 0.875, 0.375, 0.1168], ["Si", 0.625, 0.625, 0.1168], ["Si", 0.875, 0.875, 0.1168], ["Si", 0.0027, 0.0035, 0.0769], ["Si", 0.2539, 0.2469, 0.0782], ["Si", 0.0028, 0.4962, 0.0765], ["Si", 0.2538, 0.7496, 0.0762], ["Si", 0.4992, 0.9992, 0.077], ["Si", 0.7474, 0.2543, 0.0764], ["Si", 0.5051, 0.4976, 0.0781], ["Si", 0.7529, 0.7458, 0.0779], ["Si", 0.1361, 0.3724, 0.0381], ["Si", 0.3811, 0.1306, 0.0373], ["Si", 0.1343, 0.8837, 0.0374], ["Si", 0.3894, 0.6245, 0.0384], ["Si", 0.6258, 0.3803, 0.0351], ["Si", 0.8707, 0.1282, 0.0377], ["Si", 0.6208, 0.8653, 0.0396], ["Si", 0.8806, 0.6234, 0.0372], ["Si", 0.0637, 0.2529, 0.9866], ["Si", 0.2451, 0.0237, 0.9974], ["Si", 0.9877, 0.777, 0.0017], ["Si", 0.2822, 0.4834, 0.0026], ["Si", 0.4832, 0.2711, 0.9959], ["Si", 0.7609, 0.9778, 0.0057], ["Si", 0.5294, 0.7235, 0.9968], ["Si", 0.7415, 0.5184, 0.9957], ["Si", 0.743, 0.8803, 0.8598], ["Ca", 0.0267, 0.5257, 0.4935], ["O", 0.5299, 0.4236, 0.6295], ["Si", 0.7832, 0.524, 0.5466], ["O", 0.5686, 0.1245, 0.7721], ["O", 0.4664, 0.9945, 0.4295], ["Ca", 0.6604, 0.9162, 0.7625], ["Ca", 0.5119, 0.5779, 0.5842], ["O", 0.9928, 0.9325, 0.7062], ["O", 0.4741, 0.7745, 0.9563], ["O", 0.0286, 0.148, 0.8551], ["O", 0.1591, 0.6416, 0.6673], ["O", 0.9329, 0.5245, 0.5575], ["Si", 0.6127, 0.4133, 0.6687], ["Ca", 0.3784, 0.8566, 0.8445], ["O", 0.0229, 0.7453, 0.9566], ["Ca", 0.514, 0.2606, 0.4411], ["Ca", 0.2587, 0.7558, 0.9393], ["O", 0.8087, 0.4575, 0.9583], ["O", 0.4562, 0.0303, 0.8747], ["O", 0.3729, 0.3732, 0.9813], ["Ca", 0.4975, 0.4624, 0.8418], ["Ca", 0.9576, 0.273, 0.4382], ["O", 0.8208, 0.3283, 0.7955], ["O", 0.1475, 0.1287, 0.979], ["O", 0.7147, 0.5221, 0.6709], ["O", 0.6796, 0.279, 0.6736], ["O", 0.6392, 0.6249, 0.9791], ["O", 0.0708, 0.0806, 0.7599], ["Si", 0.9062, 0.1188, 0.8787], ["O", 0.9947, 0.3557, 0.6222], ["O", 0.0711, 0.3292, 0.9467], ["Si", 0.2601, 0.583, 0.8618], ["O", 0.8709, 0.8739, 0.9954], ["Ca", 0.6914, 0.1807, 0.8282], ["O", 0.9038, 0.4537, 0.7326], ["Ca", 0.9962, 0.0362, 0.4978], ["O", 0.7896, 0.5678, 0.5015], ["O", 0.8174, 0.2406, 0.8842], ["O", 0.5051, 0.5745, 0.7889], ["Ca", 0.2925, 0.5741, 0.7766], ["O", 0.1176, 0.6265, 0.4029], ["Ca", 0.9126, 0.7661, 0.5578], ["O", 0.9904, 0.2459, 0.5017], ["Ca", 0.3384, 0.4968, 0.6633], ["O", 0.0309, 0.7259, 0.5015], ["O", 0.5095, 0.4183, 0.7025], ["Si", 0.954, 0.0534, 0.731], ["Ca", 0.21, 0.7989, 0.497], ["O", 0.8774, 0.8778, 0.4064], ["Si", 0.2289, 0.7073, 0.7033], ["O", 0.2509, 0.8004, 0.4341], ["O", 0.368, 0.3798, 0.3961], ["O", 0.2929, 0.2133, 0.8841], ["Ca", 0.0513, 0.5578, 0.6143], ["O", 0.1982, 0.4598, 0.5258], ["Si", 0.2748, 0.4021, 0.5613], ["Ca", 0.8799, 0.3604, 0.6736], ["Ca", 0.839, 0.4358, 0.8591], ["Ca", 0.1653, 0.0529, 0.9093], ["O", 0.1373, 0.5781, 0.8893], ["O", 0.7194, 0.0215, 0.963], ["Ca", 0.4281, 0.215, 0.6848], ["O", 0.3521, 0.6297, 0.7146], ["O", 0.6103, 0.1411, 0.3945], ["Ca", 0.7245, 0.695, 0.634], ["Ca", 0.3845, 0.8878, 0.6372], ["O", 0.0317, 0.0555, 0.4298], ["Ca", 0.1961, 0.2616, 0.4964], ["Ca", 0.8571, 0.8778, 0.9315], ["Ca", 0.5431, 0.2721, 0.5882], ["O", 0.9053, 0.5538, 0.8024], ["O", 0.673, 0.5425, 0.8643], ["Ca", 0.743, 0.2286, 0.7383], ["O", 0.2411, 0.6857, 0.8279], ["Ca", 0.0167, 0.5336, 0.9518], ["O", 0.8004, 0.0246, 0.8564], ["Ca", 0.9244, 0.6752, 0.7368], ["Ca", 0.7597, 0.2339, 0.9506], ["Ca", 0.7044, 0.6512, 0.8082], ["Ca", 0.1743, 0.2641, 0.6277], ["Ca", 0.0639, 0.757, 0.8573], ["O", 0.2227, 0.2566, 0.5636], ["O", 0.6576, 0.8541, 0.8231], ["O", 0.7313, 0.3862, 0.5561], ["O", 0.4224, 0.3993, 0.5535], ["Ca", 0.1682, 0.2615, 0.8279], ["O", 0.7252, 0.7074, 0.4257], ["O", 0.2478, 0.4653, 0.603], ["O", 0.3576, 0.1555, 0.815], ["O", 0.9378, 0.4874, 0.4289], ["Ca", 0.8434, 0.7786, 0.4747], ["O", 0.8185, 0.0417, 0.7516], ["Ca", 0.7342, 0.5091, 0.4427], ["O", 0.5126, 0.7281, 0.6269], ["O", 0.3003, 0.9653, 0.9582], ["Si", 0.4214, 0.0892, 0.7763], ["O", 0.8642, 0.7939, 0.8639], ["O", 0.4015, 0.9412, 0.782], ["O", 0.3395, 0.1326, 0.7395], ["O", 0.1457, 0.715, 0.7425], ["O", 0.9422, 0.1867, 0.7069], ["O", 0.7126, 0.6298, 0.5715], ["O", 0.5261, 0.2612, 0.8566], ["O", 0.9288, 0.735, 0.6216], ["Ca", 0.2645, 0.012, 0.437], ["O", 0.2233, 0.5487, 0.9646], ["Si", 0.9277, 0.4253, 0.778], ["Ca", 0.5202, 0.9908, 0.9385], ["O", 0.3863, 0.6157, 0.886], ["Ca", 0.2073, 0.9367, 0.7454], ["O", 0.2091, 0.9187, 0.6042], ["O", 0.2626, 0.8478, 0.6893], ["O", 0.5441, 0.2099, 0.9583], ["O", 0.4177, 0.1253, 0.6194], ["O", 0.6653, 0.8573, 0.8994], ["O", 0.2086, 0.0088, 0.5039], ["Ca", 0.0725, 0.8553, 0.6493], ["Ca", 0.1363, 0.2558, 0.7312], ["Ca", 0.264, 0.3834, 0.9217], ["O", 0.7489, 0.2942, 0.4271], ["Si", 0.4138, 0.1647, 0.8607], ["O", 0.1487, 0.3671, 0.4412], ["O", 0.2081, 0.8676, 0.8846], ["O", 0.7256, 0.7269, 0.7462], ["O", 0.2817, 0.4491, 0.8415], ["O", 0.5385, 0.475, 0.4318], ["O", 0.0701, 0.3751, 0.7825], ["Ca", 0.2825, 0.0559, 0.5671], ["O", 0.948, 0.0511, 0.9174], ["O", 0.3125, 0.212, 0.4423], ["Ca", 0.9316, 0.3132, 0.5615], ["Ca", 0.5882, 0.6583, 0.9116], ["Ca", 0.561, 0.6057, 0.7286], ["O", 0.8576, 0.9164, 0.5196], ["O", 0.2528, 0.3178, 0.6816], ["O", 0.9223, 0.2062, 0.9972]]}, "structure_after_r2scan": {"lattice_angstrom": [[10.88, 0.0, 0.0], [0.0, 10.88, 0.0], [0.0, 0.0, 34.93]], "sites_fractional": [["Si", 0.9731, 0.9877, 0.3901], ["Si", 0.2294, 0.3216, 0.4137], ["Si", 0.0063, 0.5307, 0.3894], ["Si", 0.2162, 0.7358, 0.3925], ["Si", 0.5082, 0.0269, 0.3858], ["Si", 0.7203, 0.241, 0.384], ["Si", 0.4723, 0.4815, 0.3904], ["Si", 0.7712, 0.776, 0.3884], ["Si", 0.1178, 0.3743, 0.3559], ["Si", 0.3602, 0.1333, 0.3497], ["Si", 0.1194, 0.8803, 0.3512], ["Si", 0.369, 0.6336, 0.3547], ["Si", 0.6113, 0.3815, 0.3468], ["Si", 0.8695, 0.1272, 0.3499], ["Si", 0.6221, 0.8784, 0.3524], ["Si", 0.8732, 0.6353, 0.3482], ["Si", 0.0017, 0.251, 0.3129], ["Si", 0.2505, 1.0, 0.3115], ["Si", 0.0021, 0.7536, 0.3102], ["Si", 0.2489, 0.498, 0.3145], ["Si", 0.493, 0.2443, 0.3101], ["Si", 0.7464, 0.9984, 0.3112], ["Si", 0.4986, 0.7501, 0.3132], ["Si", 0.7493, 0.5025, 0.3112], ["Si", 0.125, 0.125, 0.2725], ["Si", 0.375, 0.375, 0.2725], ["Si", 0.125, 0.625, 0.2725], ["Si", 0.375, 0.875, 0.2725], ["Si", 0.625, 0.125, 0.2725], ["Si", 0.875, 0.375, 0.2725], ["Si", 0.625, 0.625, 0.2725], ["Si", 0.875, 0.875, 0.2725], ["Si", 0.0, 0.0, 0.2336], ["Si", 0.25, 0.25, 0.2336], ["Si", 0.0, 0.5, 0.2336], ["Si", 0.25, 0.75, 0.2336], ["Si", 0.5, 0.0, 0.2336], ["Si", 0.75, 0.25, 0.2336], ["Si", 0.5, 0.5, 0.2336], ["Si", 0.75, 0.75, 0.2336], ["Si", 0.125, 0.375, 0.1947], ["Si", 0.375, 0.125, 0.1947], ["Si", 0.125, 0.875, 0.1947], ["Si", 0.375, 0.625, 0.1947], ["Si", 0.625, 0.375, 0.1947], ["Si", 0.875, 0.125, 0.1947], ["Si", 0.625, 0.875, 0.1947], ["Si", 0.875, 0.625, 0.1947], ["Si", 0.0, 0.25, 0.1557], ["Si", 0.25, 0.0, 0.1557], ["Si", 0.0, 0.75, 0.1557], ["Si", 0.25, 0.5, 0.1557], ["Si", 0.5, 0.25, 0.1557], ["Si", 0.75, 0.0, 0.1557], ["Si", 0.5, 0.75, 0.1557], ["Si", 0.75, 0.5, 0.1557], ["Si", 0.125, 0.125, 0.1168], ["Si", 0.375, 0.375, 0.1168], ["Si", 0.125, 0.625, 0.1168], ["Si", 0.375, 0.875, 0.1168], ["Si", 0.625, 0.125, 0.1168], ["Si", 0.875, 0.375, 0.1168], ["Si", 0.625, 0.625, 0.1168], ["Si", 0.875, 0.875, 0.1168], ["Si", 0.0017, 0.0045, 0.0767], ["Si", 0.2545, 0.2458, 0.0788], ["Si", 0.0026, 0.4956, 0.0768], ["Si", 0.2536, 0.7489, 0.0768], ["Si", 0.4998, 0.998, 0.0773], ["Si", 0.7482, 0.253, 0.077], ["Si", 0.5055, 0.4972, 0.0783], ["Si", 0.7519, 0.7451, 0.0779], ["Si", 0.1342, 0.3701, 0.0397], ["Si", 0.3807, 0.1283, 0.0386], ["Si", 0.1323, 0.8796, 0.0384], ["Si", 0.3872, 0.6237, 0.0394], ["Si", 0.6263, 0.3778, 0.0361], ["Si", 0.8674, 0.1262, 0.0383], ["Si", 0.6182, 0.8627, 0.0397], ["Si", 0.8785, 0.6204, 0.0379], ["Si", 0.0621, 0.2494, 0.9886], ["Si", 0.2433, 0.021, 0.9998], ["Si", 0.9844, 0.7727, 0.0031], ["Si", 0.2789, 0.4818, 0.0042], ["Si", 0.4826, 0.2688, 0.9975], ["Si", 0.7592, 0.9745, 0.006], ["Si", 0.5264, 0.7191, 0.9971], ["Si", 0.74, 0.5153, 0.9966], ["Si", 0.7485, 0.861, 0.86], ["Ca", 0.0356, 0.5193, 0.491], ["O", 0.5171, 0.3346, 0.631], ["Si", 0.7925, 0.5366, 0.5439], ["O", 0.5656, 0.0962, 0.775], ["O", 0.4583, 0.0144, 0.4291], ["Ca", 0.6733, 0.8974, 0.7584], ["Ca", 0.5637, 0.5017, 0.5874], ["O", 0.0026, 0.9207, 0.7088], ["O", 0.469, 0.7658, 0.9562], ["O", 0.0276, 0.1315, 0.8576], ["O", 0.1019, 0.6145, 0.6774], ["O", 0.9391, 0.5237, 0.5566], ["Si", 0.6154, 0.3673, 0.6656], ["Ca", 0.3635, 0.8567, 0.8452], ["O", 0.0212, 0.7379, 0.9585], ["Ca", 0.4931, 0.2464, 0.4366], ["Ca", 0.2496, 0.7577, 0.9442], ["O", 0.8049, 0.4556, 0.9586], ["O", 0.4482, 0.022, 0.8765], ["O", 0.373, 0.3727, 0.9838], ["Ca", 0.4923, 0.4446, 0.8386], ["Ca", 0.9547, 0.2736, 0.4378], ["O", 0.8089, 0.3094, 0.7971], ["O", 0.143, 0.123, 0.9819], ["O", 0.7155, 0.4697, 0.6517], ["O", 0.6869, 0.2425, 0.6786], ["O", 0.6359, 0.62, 0.9801], ["O", 0.0785, 0.0675, 0.7626], ["Si", 0.9034, 0.1081, 0.8809], ["O", 0.9894, 0.3319, 0.6189], ["O", 0.0742, 0.3236, 0.9486], ["Si", 0.2563, 0.5568, 0.8616], ["O", 0.8707, 0.8726, 0.9957], ["Ca", 0.6879, 0.157, 0.8283], ["O", 0.8791, 0.4271, 0.7318], ["Ca", 0.99, 0.0303, 0.4949], ["O", 0.8026, 0.5763, 0.4991], ["O", 0.8148, 0.2302, 0.8847], ["O", 0.5001, 0.5638, 0.7858], ["Ca", 0.2903, 0.5672, 0.7782], ["O", 0.1127, 0.6302, 0.4031], ["Ca", 0.9528, 0.766, 0.5594], ["O", 0.9841, 0.2391, 0.5017], ["Ca", 0.3563, 0.4725, 0.6595], ["O", 0.045, 0.7185, 0.5001], ["O", 0.5255, 0.4072, 0.7004], ["Si", 0.9617, 0.0415, 0.7334], ["Ca", 0.2229, 0.7904, 0.4954], ["O", 0.8757, 0.8791, 0.4058], ["Si", 0.2049, 0.6742, 0.7055], ["O", 0.2561, 0.7991, 0.4324], ["O", 0.3571, 0.3868, 0.4], ["O", 0.2898, 0.2091, 0.8839], ["Ca", 0.0439, 0.5367, 0.6147], ["O", 0.1951, 0.4442, 0.5271], ["Si", 0.2773, 0.3934, 0.5616], ["Ca", 0.8796, 0.3291, 0.6706], ["Ca", 0.8292, 0.4236, 0.8568], ["Ca", 0.1604, 0.0514, 0.9109], ["O", 0.1306, 0.5544, 0.8879], ["O", 0.7142, 0.0146, 0.9631], ["Ca", 0.4164, 0.1761, 0.6797], ["O", 0.3249, 0.5885, 0.7138], ["O", 0.6138, 0.1373, 0.3936], ["Ca", 0.7238, 0.676, 0.6324], ["Ca", 0.3667, 0.8094, 0.6318], ["O", 0.0275, 0.057, 0.4284], ["Ca", 0.1894, 0.2504, 0.4981], ["Ca", 0.8543, 0.872, 0.9317], ["Ca", 0.4629, 0.2088, 0.5841], ["O", 0.8938, 0.5335, 0.8006], ["O", 0.664, 0.5322, 0.8619], ["Ca", 0.7415, 0.2117, 0.739], ["O", 0.2527, 0.6764, 0.8333], ["Ca", 0.0163, 0.5262, 0.9488], ["O", 0.799, 0.0092, 0.8607], ["Ca", 0.9249, 0.6434, 0.7317], ["Ca", 0.7559, 0.2283, 0.9503], ["Ca", 0.6946, 0.6308, 0.8025], ["Ca", 0.1731, 0.2459, 0.6259], ["Ca", 0.0677, 0.7452, 0.858], ["O", 0.2511, 0.2384, 0.5628], ["O", 0.6809, 0.8356, 0.8201], ["O", 0.7279, 0.4038, 0.5519], ["O", 0.4246, 0.3961, 0.5551], ["Ca", 0.1583, 0.2404, 0.8246], ["O", 0.7268, 0.7066, 0.4264], ["O", 0.2389, 0.4444, 0.6041], ["O", 0.3535, 0.14, 0.8152], ["O", 0.9318, 0.4885, 0.4276], ["Ca", 0.8518, 0.7696, 0.4757], ["O", 0.8264, 0.0285, 0.754], ["Ca", 0.7301, 0.5067, 0.443], ["O", 0.4923, 0.641, 0.6354], ["O", 0.2999, 0.9637, 0.9605], ["Si", 0.4166, 0.0684, 0.7766], ["O", 0.8727, 0.7833, 0.8693], ["O", 0.3859, 0.9231, 0.7837], ["O", 0.3404, 0.113, 0.7391], ["O", 0.1425, 0.7009, 0.7478], ["O", 0.9511, 0.1708, 0.7083], ["O", 0.7205, 0.6378, 0.5697], ["O", 0.5251, 0.2469, 0.8561], ["O", 0.9213, 0.7144, 0.6241], ["Ca", 0.2538, 0.0097, 0.4343], ["O", 0.2202, 0.546, 0.966], ["Si", 0.9136, 0.4035, 0.7768], ["Ca", 0.516, 0.9822, 0.9385], ["O", 0.3796, 0.5566, 0.8893], ["Ca", 0.2054, 0.9175, 0.7419], ["O", 0.187, 0.8395, 0.5972], ["O", 0.2491, 0.8055, 0.6867], ["O", 0.5408, 0.2092, 0.9592], ["O", 0.3507, 0.088, 0.6223], ["O", 0.66, 0.838, 0.8974], ["O", 0.1978, 0.9992, 0.5034], ["Ca", 0.0598, 0.8311, 0.6508], ["Ca", 0.1437, 0.2415, 0.73], ["Ca", 0.272, 0.3796, 0.9234], ["O", 0.7514, 0.2925, 0.4267], ["Si", 0.4087, 0.1558, 0.8605], ["O", 0.142, 0.3824, 0.4463], ["O", 0.2016, 0.8602, 0.8885], ["O", 0.7236, 0.7033, 0.7407], ["O", 0.2711, 0.4364, 0.8339], ["O", 0.5362, 0.4735, 0.4319], ["O", 0.0546, 0.3532, 0.7806], ["Ca", 0.2371, 0.0123, 0.5688], ["O", 0.9443, 0.0498, 0.9214], ["O", 0.2882, 0.2105, 0.4407], ["Ca", 0.9118, 0.3082, 0.5593], ["Ca", 0.5823, 0.6396, 0.9108], ["Ca", 0.5434, 0.5967, 0.7227], ["O", 0.8708, 0.9036, 0.5222], ["O", 0.2544, 0.2967, 0.6801], ["O", 0.9187, 0.2058, 0.9984]]}, "definitions": "The barrier for holes is the channel's valence edge less the insulator's, and that for electrons is the insulator's conduction edge less the channel's. By our own rule, the glass's valence edge passes over one filled level for every 20 anions, which in oxides usually puts it 0.2 to 0.7 eV under the highest, and with nitrogen can put it further. Its conduction edge passes over up to as many empty levels that are spread over fewer than ten atoms.", "run_times": ["r²SCAN and HSE06 on the channel's crystal in our DFT code (8 atoms): 26 s on 16 vCPUs (Intel Xeon).", "melt, quench and vibrations of the glass with PET-MAD, 6 runs (110 atoms): 2,308 to 2,383 s each on 4 vCPUs (AMD EPYC).", "r²SCAN relaxation of the glass in our DFT code, 6 runs (110 atoms): 135 to 1,179 s each on 16 vCPUs (AMD EPYC, Intel Xeon).", "levels of the glass in our DFT code, once with HSE06 and twice with dielectric-dependent PBE0, 6 runs (110 atoms): 240 to 661 s each on 16 vCPUs (AMD EPYC).", "melt and quench of the insulator on the channel with PET-MAD, 10 runs (225 atoms): 544 to 1,402 s each on 16 vCPUs (AMD EPYC, Intel Xeon).", "r²SCAN relaxation of the stack in our DFT code, 10 runs (225 atoms): 125 to 581 s each on 16 vCPUs (AMD EPYC, Intel Xeon)."]}